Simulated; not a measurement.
{"formula": "Ba2MgAl", "space_group": "Cmcm", "property": "orbital make-up of the electronic states", "method": {"name": "r²SCAN, with Löwdin's projections of the states", "program": "our DFT code", "known_error": "In our tests on 61 crystals, our DFT code and VASP agreed within 0.05 eV on a centre and 1 point on a share nine times in ten, but another choice of orbitals often changes a share by 10 to 60% of itself, and typically moves a centre by 0.1 eV, or by 0.3 for an early metal's d and 0.7 for a metal's p."}, "notes": ["Our DFT code projects the states on free atoms' orbitals, made orthogonal by Löwdin's method, and our own script averages over energy, so counts and shares are approximate.", "A shell's centre is the mean energy of the middle 80% of its filled states, over all its element's atoms, and its marks are the means around their 10% and 90% points. Its count includes its share of the bonds, so a formally empty shell has one too.", "Energies are from the Fermi level, and states are counted down to −17 eV. A shell may have gaps between its marks, so its centre is a mean and needn't be a level. Weight in a distant band can pull a mark far out, and the centre too.", "Densities of states are of both spins, and are converged to about 5%, except beside narrow peaks and in dips. Those at the Fermi level are averaged over about 0.1 eV, so beside a steep edge they take in its tail.", "The rest of the states lies in shells that aren't named, such as most elements' outer s, or in no orbital, as between the atoms. Most metals' empty p shells aren't projected on, so their neighbours' counts and shares take in part of that weight.", "The empty d shell of Ba is projected on for the shares, and not for the counts.", "The d shell of Ba is wide enough to take in part of the neighbours' states, so its weight at the Fermi level can be too high.", "These states are calculated without spin–orbit coupling, which would split Ba 5p."], "caution": "The crystal's structure or ground state is in some doubt; see the notes after the results.", "structure": {"cell": {"a": 10.738, "b": 8.782, "c": 6.268}, "sites": [["Ba", "8g", 0.1717, 0.3587, 0.25], ["Mg", "4a", 0, 0, 0], ["Al", "4c", 0, 0.7225, 0.25]], "relaxed_in": "r²SCAN", "starting_structure": "a calculated one from the Alexandria database"}, "values": {"filled_shells": {"Ba 5p": {"electrons_per_atom": 6.0, "centre_eV": -14.33, "lower_mark_eV": -14.7, "upper_mark_eV": -14.0}, "Al 3p": {"electrons_per_atom": 3.5, "centre_eV": -1.13, "lower_mark_eV": -3.2, "upper_mark_eV": -0.4}}, "states_at_the_fermi_level_per_eV_per_atom": 0.65, "mean_states_per_eV_per_atom_in_ranges_from_the_fermi_level": {"−1.5 to 0 eV": 0.78, "−0.3 to 0 eV": 0.53, "0 to 0.3 eV": 0.77, "0 to 1.5 eV": 0.84}, "shares_at_the_fermi_level_percent": {"Ba 5d": 63, "Al 3p": 18, "the rest": 20}, "states_at_the_fermi_level_per_eV_per_atom_of_its_element": {"Ba 5d": 0.81, "Al 3p": 0.46}}, "ground_state": {"method": "r²SCAN", "program": "our DFT code", "energy_above_hull_meV_per_atom": 3, "magnetic_order": "ferromagnetic"}, "notes_on_the_results": {"notes": ["Within 1.5 eV of the Fermi level the density of states, per eV and atom and averaged over about 0.1 eV, is highest (1.36) at the upper end of that range. Within 1.5 eV of the Fermi level it is lowest (0.34) at the lower end of that range.", "The remaining notes are on the crystal's structure and ground state.", "DFT often gives a metal weak moments that the real one lacks, so this one's may not be real."]}, "run_times": {"this_property": ["Our DFT code, r²SCAN single point with density of states, 8 runs (8 atoms, 1,100-point k-mesh for the density of states, spin-polarised): from 54 s to 1.7 min (both of those: 576 k-points) on 16 vCPUs (AMD EPYC), summing to 10 min.", "Of these, the runs added for the analysis of the shells (methods run: r²SCAN) used 77 vCPU-minutes.", "Of these, the runs added for the analysis of the Fermi level (methods run: r²SCAN) used 87 vCPU-minutes.", "A calculation may also rest on runs that weren't added for it."]}}